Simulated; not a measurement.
{"formula": "Ba3YIr2O9", "space_group": "P6_3/mmc", "property": "surface energy and work function", "of": {"face": "(1 0 -1 0)", "termination": "2 Ba (out of Ba2Ir2), with 2 O at 0.10 Å, 2 O at 0.89 Å, 2 Ir (out of Ba2Ir2) at 1.70 Å and 4 O at 2.50 Å beneath it as cut"}, "method": {"name": "r²SCAN on a slab", "program": "dft", "known_error": "In our r²SCAN tests on four faces of Fe and Ni, work functions were 0.25 to 1.0 eV too low, and Fe's mean surface energy matched measurement; other magnets' are untested."}, "notes": ["The slab was started in the crystal's magnetic order, and no other was tried at the face.", "The surface stress is rough: in our test on one face of a metal, it went from 0.8 to 1.9 N/m with the mesh and the thickness.", "The cut isn't flat, but goes round some atoms.", "The cut breaks 37.4 Ba–O (2.90 to 3.06 Å) and 4.7 Y–O (2.20 Å) bonds per nm², for the two new faces together.", "The slab is bare and stoichiometric. A learned potential (PET-OMat) chose its cut and starting positions, from which r²SCAN relaxed it. A reconstruction may have been missed, and no other thickness was tried.", "The values leave out spin–orbit coupling.", "The remaining notes are on the crystal's structure and ground state.", "Without a U, r²SCAN can turn an insulating oxide or halide with moments into a metal.", "r²SCAN can give a metal moments that are too large, or that the real one lacks, and can choose the wrong order."], "caution": "The crystal's structure or ground state is in some doubt; see the notes after the results.", "values": {"surface_energy_J_per_m2": 1.34, "work_function_eV": 2.55, "tensile_surface_stress_averaged_over_directions_N_per_m": 0.9, "outer_atoms_move_out_from_slab_middle_A": {"Ba": -0.25}}, "structure": {"cell": {"a": 5.885, "c": 14.542}, "sites": [["Ba", "2b", 0, 0, 0.25], ["Ba", "4f", "1/3", "2/3", 0.0926], ["Y", "2a", 0, 0, 0], ["Ir", "4f", "1/3", "2/3", 0.6648], ["O", "6h", 0.5086, 0.0172, 0.25], ["O", "12k", 0.1766, 0.3532, 0.5873]], "relaxed_in": "r²SCAN", "starting_structure": "a calculated one from the Materials Project", "slab": {"atoms": 60, "thickness_A": 10.2, "surface_cell": {"a": 5.89, "b": 14.54, "gamma": 90.0}}}, "ground_state": {"method": "r²SCAN", "program": "dft", "energy_above_hull_meV_per_atom": 0, "magnetic_order": "ferromagnetic", "kind_of_order_is_decided_in_this_method": false}, "notes_on_the_results": {"notes": ["Another cut of this face gives 1.29 J/m².", "The remaining notes are on the crystal's structure and ground state.", "The magnetic order is undecided, since the lowest states are too close to rank with confidence.", "Spin–orbit coupling takes the ground state's density of states at the Fermi level from 0.29 to 0.36 per eV per atom."]}, "run_times": {"this_property": ["The learned potential PET-OMat, first guess at the structure, which DFT may not use (30 atoms): 8 s on 4 vCPUs (AMD EPYC).", "The learned potential PET-OMat, screening and relaxations of candidate slabs, 4 runs: from 86 s (at most 96 atoms, 1 face) to 7.3 min (at most 162 atoms, 6 faces) on 16 vCPUs (AMD EPYC), summing to 15 min.", "r²SCAN relaxation in a fixed cell, 6 runs (spin-polarised, cell with vacuum): from 96 s (30 atoms, 49 k-points, 8 steps) to 23 min (90 atoms, 21 k-points, 10 steps) on 16 vCPUs (AMD EPYC), summing to 54 min.", "r²SCAN single point, 10 runs (spin-polarised): from 46 s (30 atoms, 500 k-points) to 19 min (90 atoms, 40 k-points, cell with vacuum) on 16 vCPUs (AMD EPYC), summing to 57 min.", "Together these used 33 vCPU-hours.", "These runs were for 6 cuts of its faces together."]}}